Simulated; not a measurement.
{"formula": "CaAl2As2O7", "space_group": "R32", "property": "surface energy and band edges", "of": {"face": "(1 0 -1 1)", "terminations": ["half a plane of O, with Ca at 0.22 Å beneath it as cut", "half a plane of O, with As at 0.77 Å beneath it as cut"]}, "method": {"name": "r²SCAN on a slab", "program": "dft"}, "notes": ["The cut leaves half of one plane on each side, and a face that ends in a whole plane can have very different values.", "The cut breaks 6.3 Ca–O (2.44 Å), 3.8 As–O (1.79 Å) and 1.3 Al–O (1.78 Å) bonds per nm², for the two new faces together.", "The slab's two sides differ, so its energy and stress are their means, and any pair of numbers is in the order of the terminations.", "The slab is bare and stoichiometric. A learned potential (PET-OMat) chose its cut.", "The remaining notes are on the crystal's structure and ground state.", "The gap in r²SCAN is typically 20 to 30% too narrow, by our tests."], "caution": "Some of these results are doubtful; see the notes after them.", "structure": {"cell": {"a": 5.112, "c": 22.973}, "sites": [["Ca", "3a", 0, 0, 0], ["Al", "6c", 0, 0, 0.4262], ["As", "6c", 0, 0, 0.2293], ["O", "3b", 0, 0, 0.5], ["O", "18f", 0.0134, 0.3859, 0.9352]], "relaxed_in": "r²SCAN", "starting_structure": "a calculated one from the Open Quantum Materials Database", "slab": {"atoms": 120, "thickness_A": 21.7, "surface_cell": {"a": 8.21, "b": 10.22, "gamma": 71.9}}}, "values": {"mean_surface_energy_J_per_m2": null, "ionisation_energy_eV": null, "electron_affinity_eV": null}, "ground_state": {"method": "r²SCAN", "program": "dft", "energy_above_hull_meV_per_atom": 18, "magnetic_order": "none"}, "notes_on_the_results": {"notes": ["As cut, the slab has an electric field inside, from a polar cut or from charge that passes between its sides, and it wasn't relaxed. Another termination of this face needn't have one. Such a field tilts a slab's levels, and makes its energy depend on its thickness. So its figures are unreliable, and none is given as a value."], "on_the_method": {"known_error": "None applies, since it gives no value."}}, "run_times": {"this_property": ["The learned potential PET-OMat, first guess at the structure, which DFT may not use (12 atoms): 8 s on 4 vCPUs (Intel Xeon).", "The learned potential PET-OMat, screening and relaxations of candidate slabs, 4 runs (at most 128 atoms): from 2.7 min (1 face) to 14 min (13 faces) on 16 vCPUs (AMD EPYC), summing to 23 min.", "r²SCAN single point, 12 runs: from 14 s (72 atoms, 3 k-points, cell with vacuum) to 5.6 min (120 atoms, 42 k-points, cell with vacuum) on 16 vCPUs, summing to 13 min.", "r²SCAN single point, 4 runs: from 13 s (12 atoms, 84 k-points) to 49 s (36 atoms, 6 k-points, cell with vacuum) on 4 vCPUs, summing to 2.2 min.", "r²SCAN single point, 4 runs: from 10 s (12 atoms, 90 k-points) to 55 s (48 atoms, 12 k-points, cell with vacuum) on 4 vCPUs, summing to 1.9 min.", "r²SCAN relaxation in a fixed cell (48 atoms, 8 k-points, cell with vacuum, 6 steps): 23 s on 16 vCPUs (AMD EPYC).", "r²SCAN relaxation in a fixed cell, 5 runs (8 k-points, cell with vacuum): from 26 s (36 atoms, 6 steps) to 95 s (120 atoms, 7 steps) on 16 vCPUs, summing to 3.8 min.", "r²SCAN single point with band energies, 3 runs (cell with vacuum): from 48 s (60 atoms, 12 k-points, bands at 18 k-points) to 3.2 min (120 atoms, 8 k-points, bands at 18 k-points) on 16 vCPUs (AMD EPYC), summing to 4.9 min.", "r²SCAN single point with band energies, 2 runs (12 atoms, bands at 1 k-point): 3 s (49 k-points) and 4 s (32 k-points) on 4 vCPUs (AMD EPYC).", "HSE06 single point with band energies (12 atoms, 32 k-points, bands at 2 k-points): 16 s on 16 vCPUs (AMD EPYC).", "HSE06 single point, 3 runs (cell with vacuum): from 54 s (36 atoms, 6 k-points) to 76 s (72 atoms, 3 k-points) on 16 vCPUs (AMD EPYC), summing to 3.2 min.", "Together these used 13 vCPU-hours.", "These runs were for 5 cuts of its faces together."]}}